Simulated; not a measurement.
{"formula": "Ba7Bi4O", "space_group": "C2/m", "property": "electronic permittivity and Born charges", "method": {"name": "HSE06 perturbation theory, with the ions held, on the structure from r²SCAN+rVV10", "program": "dft", "known_error": "In our tests of HSE06 on 19 crystals without moments, the electronic permittivity was typically 2% from the measured one, and at worst 35% too low."}, "notes": ["Those differ slightly, which adds to the error of any difference between the runs, and can by itself fail a check.", "The indices and the reflectance, at normal incidence, hold well below the gap and above the vibrations, and the polarisability is by Clausius and Mossotti's relation. A single permittivity is a mean over directions, and the single index and the reflectance follow from the mean electronic permittivity. The principal indices are listed lowest first, and the birefringence is their spread.", "Tensors have x along a and y in the plane of a and b, and a Born tensor is that of the atom at its site's listed position, with a row for each direction of the field. An element's sites are numbered in the structure's order.", "The values leave out spin–orbit coupling.", "The remaining notes are on the crystal's structure and ground state.", "Without spin–orbit coupling, the gap in r²SCAN+rVV10 of a compound of Pb, Bi or Po can be far wider than the real one, as it is in PbTe and Bi₂Te₃.", "With spin–orbit coupling a gap in r²SCAN+rVV10 is usually too narrow, so it needn't be nearer the real one than the gap without."], "caution": "Some of these results are doubtful; see the notes after them.", "values": {"electronic_permittivity": 7.44, "refractive_index": 2.73, "principal_refractive_indices": [2.685, 2.717, 2.781], "birefringence": 0.095, "reflectance_below_the_gap": 0.215, "electronic_polarisability_Å3_per_formula_unit": 85.4, "electronic_permittivity_tensor": [[7.69, 0, -0.12], [0, 7.21, 0], [-0.12, 0, 7.43]], "born_charges_e": [{"site": "Ba1", "mean": 2.59, "tensor": [[2.33, 0, -0.07], [0, 2.17, 0], [0.01, 0, 3.28]]}, {"site": "Ba2", "mean": 2.03, "tensor": [[2.25, 0, -0.23], [0, 1.81, 0], [-0.33, 0, 2.04]]}, {"site": "Ba3", "mean": 1.73, "tensor": [[1.69, 0, -0.22], [0, 1.78, 0], [-0.17, 0, 1.71]]}, {"site": "Ba4", "mean": 2.53, "tensor": [[1.91, 0, 0.29], [0, 2.7, 0], [0.12, 0, 2.99]]}, {"site": "Bi1", "mean": -2.92, "tensor": [[-3.12, 0, -0.22], [0, -2.79, 0], [-0.09, 0, -2.85]]}, {"site": "Bi2", "mean": -3.08, "tensor": [[-3.16, 0, 0.16], [0, -3.11, 0], [0.06, 0, -2.98]]}, {"site": "O", "mean": -3.17, "tensor": [[-1.48, 0, 0.5], [0, -2.93, 0], [0.8, 0, -5.11]]}]}, "structure": {"cell": {"a": 18.306, "b": 5.809, "c": 12.492, "beta": 127.83}, "sites": [["Ba", "2a", 0, 0, 0], ["Ba", "4i", 0.1411, 0, 0.5367], ["Ba", "4i", 0.2907, 0, 0.1395], ["Ba", "4i", 0.4318, 0, 0.7636], ["Bi", "4i", 0.0806, 0, 0.7864], ["Bi", "4i", 0.2215, 0, 0.3361], ["O", "2b", 0, 0.5, 0]], "relaxed_in": "r²SCAN+rVV10", "starting_structure": "a calculated one from the Alexandria database"}, "ground_state": {"method": "r²SCAN+rVV10", "program": "dft", "energy_above_hull_meV_per_atom": 110, "magnetic_order": "none"}, "notes_on_the_results": {"notes": ["The field's k-mesh was a little too coarse. So HSE06's response is corrected by two thirds of the change that r²SCAN shows from that mesh to a converged one, since HSE06's electronic permittivity changed by about that share in our tests. Uncorrected, the mean electronic permittivity is 7.29.", "Where the gap without exact exchange is narrow or closed, as it is here, HSE06's electronic permittivity can be far off.", "The structure's stability wasn't tested in HSE06. In r²SCAN+rVV10 a vibration at Γ is imaginary, at 119i cm⁻¹."]}, "run_times": {"this_property": ["HSE06 single point (12 atoms, 24 k-points): 25 s on 16 vCPUs (AMD EPYC).", "HSE06 DFPT permittivity and Born charges with their ground state (12 atoms, 24 k-points): 48 min on 32 vCPUs (AMD EPYC).", "r²SCAN DFPT permittivity and Born charges with their ground state (12 atoms, 24 k-points): 2.4 min on 16 vCPUs (AMD EPYC).", "r²SCAN DFPT permittivity and Born charges with their ground state (12 atoms, 48 k-points, further k-points of its own for the field's response): 2.3 min on 16 vCPUs (AMD EPYC).", "Together these used 27 vCPU-hours."]}}